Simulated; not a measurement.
{"formula": "Nb2Te3Se", "space_group": "P-6m2", "property": "relaxed structure and formation energy", "method": {"name": "r²SCAN+rVV10", "program": "dft", "known_error": "On layered crystals in our tests, it missed measured formation enthalpies by 0.08 eV per atom and volumes by 1.9% on average. Its competing phases and elements may have used any of our builds. Put on one zero, their energies agreed within 0.13 meV per atom in nine of ten, but about one magnetic run in fifty ended in another state."}, "notes": ["A learned potential took the relaxation's first steps, and DFT finished it. No distortion of lower symmetry was looked for, except any that an order of spins or orbitals brings, so the crystal may be unstable against one.", "The values with spin–orbit coupling rest on a further run, with no atom moved and the spins started along c. All the others leave it out.", "The hull is built from a list of measured and predicted phases of these elements, in the same method. Most of those were relaxed by a learned potential and then loosely by DFT, which in a few left the potential's cell as it was.", "In our tests the cohesive energies of 22 transition metals missed by 0.4 eV per atom on average, and a compound carries its elements' errors in proportion.", "The states at the Fermi level are averaged over about 0.1 eV.", "A label such as Nb1 counts that element's sites, in the structure's order.", "The formation energy is relative to bcc Nb, trigonal Te and trigonal Se.", "Our list of phases has no other structure of this formula, so none was compared.", "r²SCAN+rVV10 can give a metal moments that are too large, or that the real one lacks, and can choose the wrong order."], "caution": "Some of these results are doubtful; see the notes after them.", "values": {"formation_energy_eV_per_atom": -0.64, "energy_above_hull_meV_per_atom": 27, "cohesive_energy_eV_per_atom": 4.6, "band_gap_eV": 0.0, "states_at_fermi_level_per_eV_per_atom": 0.4, "unenhanced_sommerfeld_coefficient_mJ_per_K2_per_mol_of_atoms": 0.95, "density_g_per_cm3": 6.79, "volume_Å3_per_atom": 26.38, "magnetic_order": "ferromagnetic", "kind_of_order_is_decided_in_this_method": false, "net_moment_μB_per_formula_unit": 1.73, "formation_energy_with_spin_orbit_eV_per_atom": -0.638, "band_gap_with_spin_orbit_eV": 0.0, "states_at_fermi_level_with_spin_orbit_per_eV_per_atom": 0.43, "dimensions_of_bonding": 2, "is_polar": false, "nearest_neighbours_Å": {"Nb–Se": 2.65, "Nb–Te": 2.8}, "neighbours": {"Nb1": "6 Se at 2.65 Å [NbSe₆ trigonal prism]", "Nb2 and Nb3": "6 Te at 2.80 Å [NbTe₆ trigonal prism]", "Te1, Te2 and Te3": "3 Nb at 2.80 Å", "Se": "3 Nb at 2.65 Å"}, "shortest_distances_of_other_pairs_Å": {"Nb–Nb": 3.64}, "lowest_mixture_of_other_formulas": [{"formula": "NbTe2", "space_group": "C2/m", "share_of_atoms": 0.625, "formation_energy_eV_per_atom": -0.547, "structure_is_from": "the Materials Project"}, {"formula": "Nb5Se8", "space_group": "P6_3/mmc", "share_of_atoms": 0.271, "formation_energy_eV_per_atom": -1.054, "structure_is_by_analogy": true}, {"formula": "NbTe4", "space_group": "P4/ncc", "share_of_atoms": 0.104, "formation_energy_eV_per_atom": -0.385, "structure_is_from": "the Materials Project"}], "energy_above_that_mixture_meV_per_atom": 27}, "structure": {"cell": {"a": 3.637, "c": 27.643}, "sites": [["Nb", "1a", 0, 0, 0], ["Nb", "1b", 0, 0, 0.5], ["Nb", "2h", "1/3", "2/3", 0.2434], ["Te", "2g", 0, 0, 0.1765], ["Te", "2g", 0, 0, 0.3103], ["Te", "2h", "1/3", "2/3", 0.4331], ["Se", "2h", "1/3", "2/3", 0.0585]], "relaxed_in": "r²SCAN+rVV10", "before_relaxation": {"source": "a calculated one from the Alexandria database", "space_group": "P-6m2", "cell": {"a": 3.624, "c": 28.547}, "sites": [["Nb", "1a", 0, 0, 0], ["Nb", "1b", 0, 0, 0.5], ["Nb", "2h", "1/3", "2/3", 0.2446], ["Te", "2g", 0, 0, 0.1788], ["Te", "2g", 0, 0, 0.3103], ["Te", "2h", "1/3", "2/3", 0.4343], ["Se", "2h", "1/3", "2/3", 0.0574]]}}, "notes_on_the_results": {"notes": ["Through its 6 Se, Nb1 shares edges with 6 Nb. Through their 6 Te, Nb2 and Nb3 each share edges with 6 Nb.", "The strongest bonds, judged by their lengths, form layers, and the shortest contact between those is Te–Se at 3.88 Å.", "The magnetic order is undecided, since the lowest states are too close to rank with confidence."]}, "run_times": {"relaxation_and_ground_state": ["The learned potential PET-MAD, first guess at the structure, which DFT may not use (12 atoms): 13 s on 4 vCPUs (AMD EPYC).", "r²SCAN+rVV10 single point, 2 runs (12 atoms): 20 s (242 k-points, light settings) and 23 s (49 k-points, spin-polarised) on 4 vCPUs (AMD EPYC).", "r²SCAN+rVV10 single point, 11 runs (spin-polarised, light settings): from 13 s (12 atoms, 242 k-points) to 2.4 min (48 atoms, 72 k-points) on 16 vCPUs (AMD EPYC), summing to 8.8 min.", "r²SCAN+rVV10 relaxation, 4 runs (12 atoms, spin-polarised): from 33 s (200 k-points, 6 steps) to 49 s (392 k-points, 4 steps) on 16 vCPUs (AMD EPYC), summing to 2.9 min.", "r²SCAN+rVV10 single point with band energies (12 atoms, 392 k-points, bands at 88 k-points, spin-polarised): 68 s on 16 vCPUs (AMD EPYC).", "r²SCAN+rVV10 single point with density of states (12 atoms, 128 k-points, 1,024-point k-mesh for the density of states, spin-polarised): 26 s on 16 vCPUs (AMD EPYC).", "r²SCAN+rVV10+SOC single point with density of states (12 atoms, 128 k-points, 1,024-point k-mesh for the density of states): 1.8 min on 16 vCPUs (AMD EPYC).", "Together these used 4.1 vCPU-hours."]}}